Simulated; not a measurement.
{"formula": "TlPu2F8", "space_group": "C2/m", "property": "electric field gradients and quadrupole couplings", "method": {"name": "r²SCAN+U (U = 1 eV on Pu)", "program": "dft", "known_error": "In our tests on 74 crystals, none a known magnet or with a U, 83 quadrupole couplings lay typically 10% from the measured ones, but small ones can be far off, and in four salts with nearly degenerate d orbitals Fe's Mössbauer splittings were mostly 1.6 to 3 times too large."}, "notes": ["The gradients are for atoms at rest. Vzz is the tensor's principal value of largest size. A site's number counts its element's sites in the structure's order.", "Spin–orbit coupling is left out, which can move the gradients at and beside Tl and Pu. In our tests it moved some heavy elements' by next to nothing, and Bi's in Bi₂Se₃ by over half.", "We haven't compared a gradient at Tl with measurement, so the known error doesn't cover it.", "The gradients are those of the magnetic state, whose order, uneven filling of the orbitals or slight distortion can give a site a gradient or an asymmetry that the structure's symmetry forbids. Where it makes a site's atoms differ, the largest is given.", "The remaining notes are on the crystal's structure and ground state.", "r²SCAN+U can choose the wrong magnetic order, or give one to a crystal that really has none."], "caution": "Some of these results are doubtful; see the notes after them.", "values": {"sites": {"Tl": {"Vzz_1e21_V_per_m2": 1.66, "asymmetry": 0.63}, "Pu": {"Vzz_1e21_V_per_m2": null}, "F1": {"Vzz_1e21_V_per_m2": 4.91, "asymmetry": 0.17, "Vzz_axis": "at 18° to its shortest bond (to Pu)"}, "F2": {"Vzz_1e21_V_per_m2": 3.17, "asymmetry": 0.85, "Vzz_axis": "along b"}, "F3": {"Vzz_1e21_V_per_m2": 3.69, "asymmetry": 0.69}}}, "structure": {"cell": {"a": 7.136, "b": 11.044, "c": 4.442, "beta": 98.34}, "sites": [["Tl", "2a", 0, 0, 0], ["Pu", "4h", 0, 0.3244, 0.5], ["F", "4g", 0, 0.2658, 0], ["F", "4i", 0.3959, 0, 0.2424], ["F", "8j", 0.1908, 0.1486, 0.5751]], "relaxed_in": "r²SCAN+U (U = 1 eV on Pu)", "starting_structure": "a calculated one from the Alexandria database"}, "ground_state": {"method": "r²SCAN+U", "program": "dft", "energy_above_hull_meV_per_atom": 7, "magnetic_order": "ferromagnetic", "kind_of_order_is_decided_in_this_method": false}, "notes_on_the_results": {"notes": ["In 10²¹ V/m², Vzz comes out as +31.1 (asymmetry 0.39) at Pu. That isn't given as a value, since the f shell may be partly filled, and this calculation can't be relied on for which of its orbitals are filled.", "By Löwdin's projections, F1's p orbital along the axis of Vzz holds 1.81 electrons, and the two across it 1.88 each on average; F2's p orbital along the axis of Vzz holds 1.82 electrons, and the two across it 1.86 each on average; F3's p orbital along the axis of Vzz holds 1.81 electrons, and the two across it 1.87 each on average. These counts move charge from anions to cations, so they compare only between sites with like neighbours, and to about 0.03 electron. In our tests an imbalance of under 0.2 electron followed the gradient poorly.", "At Tl, a coarser mesh of k-points may change the gradient by up to a quarter, or by 0.04 × 10²¹ V/m² where it is small.", "Where the asymmetry is near 1, Vzz's sign and axis say little.", "The remaining notes are on the crystal's structure and ground state.", "The ground state's moments on plutonium are the spins alone, without the orbital moments that spin–orbit coupling brings. The real moments on plutonium, and their order, may be quite different, or they may vanish.", "The magnetic order is undecided, since the lowest states are too close to rank with confidence.", "An order of the f orbitals strains the crystal by up to 0.6% and shifts atoms by up to 0.03 Å, which is averaged out in the structure that is given.", "The electrons with a U may settle in several states, and this is the lowest that a search found in this cell.", "The ground state's Fermi level lies about 0.1 eV above a gap of about 1.4 eV, with 1 electron between them for every 11 atoms, and about 0.1 eV below a gap of about 0.6 eV, with 1 hole between them for every 11 atoms.", "The crystal comes out as a metal with its U, which suits insulators: a U favours moments, and an order of charges or orbitals that would open a gap can be missed."]}, "run_times": {"this_property": ["r²SCAN+U single point with electric field gradients, 2 runs (11 atoms, spin-polarised): 59 s (560 k-points) and 1.9 min (1,120 k-points) on 16 vCPUs (AMD EPYC).", "r²SCAN+U single point (11 atoms, 560 k-points, spin-polarised): 56 s on 16 vCPUs (AMD EPYC).", "Together these used 62 vCPU-minutes."]}}